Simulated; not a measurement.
{"formula": "ZnSiN2", "space_group": "Pna2_1", "property": "point defect", "of": {"defect": "interstitial Si"}, "method": {"name": "r²SCAN supercell at one k-point, searched from several starting structures in PBEsol, corrected for its size, and set against HSE06's band edges", "program": "VASP 6.6.1, with our DFT code for the band edges and the permittivity, and pydefect 0.10.1 for the correction"}, "notes": ["Charges from +4 to −4 were calculated, in a supercell of 64 atoms whose images lie 9.6 Å apart. There, at one mean-value k-point, away from Γ, VASP relaxed 71 defect structures with PBEsol, and then, with r²SCAN, the best at each charge that the defect held. A relaxation stops, often at its first step in the second functional, once it is predicted to gain under 4 meV more in the first or 8 meV in the second, and that gain is counted. One that runs out of steps may have up to 50 meV left. The size correction (after Kumagai and Oba) uses a static permittivity of 9.0 to 9.8 by axis.", "Each charge's spin was chosen at a k-point that splits degenerate levels, and in PBEsol unless another came close there, so a higher one may be the true one. Only its likeliest places were calculated, so a lower one may have been missed. Only the nearest neighbours are listed, so longer bonds may be left out.", "The remaining notes are on the crystal's structure and ground state.", "The gap in r²SCAN is typically 20 to 30% too narrow, by our tests."], "caution": "Some of these results are doubtful; see the notes after them.", "structure": {"cell": {"a": 5.235, "b": 6.254, "c": 5.022}, "sites": [["Zn", "4a", 0.0836, 0.1245, 0], ["Si", "4a", 0.0727, 0.6251, 0.001], ["N", "4a", 0.0555, 0.5988, 0.3469], ["N", "4a", 0.1077, 0.1519, 0.4055]], "relaxed_in": "r²SCAN", "starting_structure": "a calculated one from the Materials Project"}, "values": {"stable_charges": null, "transition_levels": null, "formation_energy_with_fermi_level_at_valence_band_top_eV": null, "formation_energy_with_fermi_level_in_mid_gap_eV": null}, "ground_state": {"method": "r²SCAN", "program": "our DFT code", "energy_above_hull_meV_per_atom": 0, "magnetic_order": "none"}, "notes_on_the_results": {"notes": ["The band edges are HSE06's, by our DFT code, 4.9 eV apart. Aligned by the mean electrostatic potential, HSE06's valence-band top lies 0.70 eV below r²SCAN's, and its conduction-band bottom 0.24 eV above r²SCAN's, whose gap is 3.91 eV with the supercell's settings. Unless it is said below, a deep level stays put while those edges move, so its depth changes by that edge's shift.", "The defect's levels aren't settled, since at a charge of +4 the whole cell rearranged. Started from the same rearrangement, the perfect supercell gains nothing that matters in PBEsol, so the rearrangement is the defect's own, and reaches too far for this cell.", "The study goes on without counting those runs of the defect, so none of the numbers below is settled. As the Fermi level rises through the gap, the defect's charge goes from +4 to +3, then +2, then +1, then 0, then −1, then −2. (+4/+3) lies 1.43 eV above the valence-band top and 3.42 eV below the conduction-band bottom. (+3/+2) lies 1.91 eV above the valence-band top and 2.95 eV below the conduction-band bottom. (+2/+1) lies 2.67 eV above the valence-band top and 2.18 eV below the conduction-band bottom. (+1/0) lies 3.45 eV above the valence-band top and 1.40 eV below the conduction-band bottom. (0/−1) lies 4.32 eV above the valence-band top and 0.54 eV below the conduction-band bottom. (−1/−2) lies 4.75 eV above the valence-band top and 0.10 eV below the conduction-band bottom.", "At a charge of +2, it has 3 N at 1.80 to 1.95 Å and 1 Zn at 2.18 Å, and one Zn atom has moved 1.0 Å away from it. At a charge of +1, with one unpaired electron and 65% of the atoms' spin on one Si, one N and two Zn, it has 2 N at 1.69 to 1.91 Å. At a charge of +3, with one unpaired electron and 50% of the atoms' spin on one Si and one N, it has 3 N at 1.74 to 1.82 Å. At a charge of +4, it has 4 N at 1.71 to 1.88 Å, and one Zn atom has moved 1.5 Å away from it. At a charge of 0, it has 2 N at 1.75 to 1.98 Å.", "Formation energy, not settled: 8.26 eV with the Fermi level in mid-gap (0.07 eV at the valence-band top and 8.90 eV at the conduction-band bottom), under the conditions of growth that favour the defect most, with a chemical potential, counted from the element at 0 K, of −1.24 eV for Si, in equilibrium with elemental Zn and solid Si₃N₄ from the Materials Project. Under the conditions that favour it least, it costs 0.56 eV more.", "At a charge of +1 the defect can capture a hole from the valence-band top, which frees 2.67 eV. Its luminescence isn't settled, since its levels aren't, so these numbers are only for information. The atoms then rearrange, by 14.6 amu^½ Å in mass-weighted distance, and give 0.60 eV to phonons, so the emission peaks at 2.07 eV. Of that relaxation, 0.16 eV is the correction for the cell's size, mostly for the ions' polarisation beyond it. The motion and its forces are only those within the cell. An atom moves by 1.5 Å or more, so that distance is too long if a like site lies nearer. By the forces that set off that motion, the phonons' mean energy is 68 meV, and so the Huang–Rhys factor is 8.8. That makes the band 0.48 eV wide at half its height in the cold, and 0.51 eV at 300 K. The two states' parabolas cross 1.8 eV up, which is the classical barrier to capture without light. Any error in HSE06's gap passes into these energies.", "At a charge of +4 at least one starting structure didn't settle, or rearranged the whole cell, and is left out. That near the conduction-band bottom, and at so high a charge, (−1/−2) may not lie in the gap at all, given the error of the correction for the cell's size.", "These further numbers aren't settled. Another state at a charge of +4 isn't counted, since the whole cell rearranged. If it is counted, then by r²SCAN's own states, at +4, +3, +2, +1, 0, −1, −2, −3 and −4, (+4/+1) lies 2.14 eV below the conduction-band bottom. The formation energy in mid-gap is then 7.66 eV, under the conditions of growth that favour the defect most."], "on_the_method": {"known_error": "This sort of defect wasn't checked systematically, but donors' levels deeper than 0.1 eV were 0.4 eV from measured ones on average, and anion vacancies' 0.6 eV; formation energies were 0.5 eV off for Schottky and Frenkel pairs, nearly all in halides, and a like calculation of neutral oxygen vacancies was 0.8 eV off."}}, "run_times": {"this_property": ["Our DFT code, r²SCAN single point (16 atoms, 72 k-points): 8 s on 4 vCPUs (Intel Xeon 6975P-C).", "Our DFT code, HSE06 single point with band energies (16 atoms, 36 k-points, bands at 8 k-points): 66 s on 16 vCPUs (AMD EPYC).", "Our DFT code, r²SCAN single point with band energies (16 atoms, 108 k-points, bands at 4 k-points): 10 s on 4 vCPUs (AMD EPYC).", "Our DFT code, r²SCAN DFPT Γ-point phonons, permittivity and Born charges with their ground state (16 atoms, 72 k-points, further k-points of its own for the field's response): 4 s on one H100 GPU.", "pydefect, finite-size charge corrections, 71 runs: 2 to 4 s each on 4 vCPUs, summing to 2.5 min.", "Its runs, timed or not, include those on the perfect crystal, and any on an element, but not those behind its hull of competing phases."]}}